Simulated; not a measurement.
{"formula": "Zr5CoPt2", "space_group": "Pbam", "property": "electric field gradients and quadrupole couplings", "method": {"name": "r²SCAN", "program": "dft", "known_error": "These runs use's own PAW data, which differ from the ground state's."}, "notes": ["The gradients are for atoms at rest. Vzz is the tensor's principal value of largest size. A coupling is the size of eQVzz/h, for the isotope's tabulated quadrupole moment Q (Stone, IAEA, INDC(NDS)-0833, 2021). A site's number counts its element's sites in the structure's order.", "Spin–orbit coupling is left out, which can move the gradients at and beside Pt. In our tests it moved some heavy elements' by next to nothing, and Bi's in Bi₂Se₃ by over half.", "We haven't compared a gradient at Pt with measurement, so the known error doesn't cover it.", "The remaining notes are on the crystal's structure and ground state.", "r²SCAN puts the magnetic metals Cr, Fe and Co too low in energy beside many of their compounds, so one that has been made can seem unstable, most of all where that element is among its competing phases."], "caution": "Some of these results are doubtful; see the notes after them.", "structure": {"cell": {"a": 7.672, "b": 11.115, "c": 3.712}, "sites": [["Zr", "2a", 0, 0, 0], ["Zr", "4g", 0.1478, 0.2913, 0], ["Zr", "4h", 0.1792, 0.5706, 0.5], ["Co", "2c", 0, 0.5, 0], ["Pt", "4h", 0.0735, 0.8263, 0.5]], "relaxed_in": "r²SCAN", "starting_structure": "a calculated one from the Alexandria database"}, "values": {"sites": {"Zr1": {"Vzz_1e21_V_per_m2": 12.0, "asymmetry": 0.22, "isotope": "91Zr", "quadrupole_coupling_size_MHz": 50.9, "highest_NQR_line_MHz": 15.1}, "Zr2": {"Vzz_1e21_V_per_m2": -1.44, "asymmetry": 0.08, "isotope": "91Zr", "quadrupole_coupling_size_MHz": 6.12, "highest_NQR_line_MHz": 1.83}, "Zr3": {"Vzz_1e21_V_per_m2": 0.49, "asymmetry": 0.91, "isotope": "91Zr", "quadrupole_coupling_size_MHz": 2.09, "highest_NQR_line_MHz": 0.561}, "Co": {"Vzz_1e21_V_per_m2": -6.88, "asymmetry": 0.53, "isotope": "59Co", "quadrupole_coupling_size_MHz": 69.9, "highest_NQR_line_MHz": 14.5}, "Pt": {"Vzz_1e21_V_per_m2": 26.7, "asymmetry": 0.72, "Vzz_axis": "along c"}}}, "ground_state": {"method": "r²SCAN", "program": "dft", "energy_above_hull_meV_per_atom": 62, "magnetic_order": "none"}, "notes_on_the_results": {"notes": ["By Löwdin's projections in the DFT code, Pt's d orbitals hold 8.89 electrons, and dxy + dx²−y² − (dxz + dyz)/2 − dz² is 0.00, with z along the axis of Vzz. These counts move charge from anions to cations, so they compare only between sites with like neighbours, and to about 0.03 electron. A positive imbalance makes Vzz more positive, but uneven p orbitals, which aren't counted, often outweigh it.", "The gradient at Pt is what is left of large parts that cancel.", "At Zr1, Zr2, Zr3 and Co, a coarser mesh of k-points may change the gradient by up to a quarter, or by 0.04 × 10²¹ V/m² where it is small.", "Where the asymmetry is near 1, Vzz's sign and axis say little."]}, "run_times": {"this_property": ["r²SCAN single point with electric field gradients (16 atoms, 576 k-points): 2.0 min on 4 vCPUs (Intel Xeon).", "r²SCAN single point with electric field gradients on a coarser k-mesh as a check (16 atoms, 300 k-points): 1.9 min on 4 vCPUs (Intel Xeon).", "r²SCAN single point (16 atoms, 300 k-points): 22 s on 16 vCPUs (AMD EPYC).", "Together these used 21 vCPU-minutes."]}}